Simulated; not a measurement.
{"formula": "Te", "space_group": "P3_121", "property": "a dopant's or impurity's charge states, levels and formation energy", "of": {"defect": "Br on Te's site"}, "series": ["Guests on Te's site in Te (P3_121)", "Br on Te's site in different crystals"], "results": {"r²SCAN+rVV10": {"method": {"name": "r²SCAN+rVV10 supercell at one k-point, searched from several starting structures in PBEsol, corrected for its size, and set against HSE06's band edges, with the energies of the states that are stable or nearly so from a larger supercell of 117 atoms at four k-points", "program": "VASP 6.6.1 for the supercells and the alignment of the band edges, and our DFT code for the host's permittivities, gap in HSE06 and competing phases, with our own scripts for the search, the relaxations and the size correction", "known_error": "As it's run here, 16 levels of single donors were 0.12 eV from measured ones on average, or 39% of their mean depth. It gave no value for 4 more, which may be the harder ones. For impurities of all sorts it missed our pass mark in Ge, since it lacked over a fifth of the levels and it often mistook the change from one guest to another: 29 levels were 24% of the gap off on average, and mostly too high. The tests of the method as it's run here weren't blind: the calculation, and our rules for which values count, were refined after results on those cases had been seen, though nothing was fitted to them. With earlier builds and no larger supercell, a blind test missed our pass mark on 20 donors, whose depths were 0.15 eV from measured ones on average (75% of the mean depth). Formation energies were checked only for 8 interstitial 3d metals in Si, and were 0.43 eV (16%) from measured ones on average, and mostly too low.", "formation_energies": "They are VASP's, all shifted by under 0.01 eV, which is our DFT code's difference from it on single points at a charge of +1, each with its own elements. That is because VASP's PAW files here are lighter."}, "values": {"host_band_gap_in_HSE06_eV": 0.61, "stable_charges": [1, 0, -1], "transition_levels": [{"charges": "+1/0", "above_valence_band_eV": 0.49, "below_conduction_band_eV": 0.12}, {"charges": "0/-1", "above_valence_band_eV": 0.55, "below_conduction_band_eV": 0.06}], "formation_energy_with_fermi_level_at_valence_band_top_eV": {"+1": 0.82, "0": 1.32, "-1": 1.87}, "formation_energy_with_fermi_level_in_mid_gap_eV": 1.13, "growth_for_these_energies": {"favours_the_defect": "most", "chemical_potentials_from_elements_at_0_K_eV": {"Br": -1.08, "Te": 0.0}, "in_equilibrium_with": ["Br₂ gas at 1000 K and 1 bar"]}, "unpaired_electrons": {"+1": 0, "0": 1, "-1": 0}}, "bader_charges": {"method": "Bader's partition of r²SCAN+rVV10's density in our DFT code, on VASP's structures and spins, in units of e. They are usually much smaller than formal charges.", "by_the_cell's_charge": {"+1": {"guest": -0.47, "atom_that_it_replaces": 0.02, "nearest_neighbours": [{"element": "Te", "count": 2, "mean_charge": 0.18, "in_the_perfect_crystal": -0.01}]}, "0": {"guest": -0.47, "atom_that_it_replaces": 0.02, "nearest_neighbours": [{"element": "Te", "count": 2, "mean_charge": 0.11, "in_the_perfect_crystal": -0.01}]}, "−1": {"guest": -0.48, "atom_that_it_replaces": 0.02, "nearest_neighbours": [{"element": "Te", "count": 1, "mean_charge": 0.23, "in_the_perfect_crystal": 0.0}]}}}, "second_code": {"method": "Our DFT code repeated the stable states in r²SCAN+rVV10 as single points on VASP's structures and spins, with its own PAW files and its own energies of the elements. It then searched each for a lower electronic state, with the spin free and the atoms held. The structures, the band edges, any change in a larger supercell and any hydrogen-like estimate are taken from the first calculation, so those aren't checked.", "levels_above_valence_band": {"(+1/0)": {"VASP_eV": 0.49, "dft_eV": 0.51, "difference_as_percent_of_the_gap": 2.8}, "(0/−1)": {"VASP_eV": 0.55, "dft_eV": 0.58, "difference_as_percent_of_the_gap": 3.9}}, "formation_energy_from_the_elements_in_mid_gap": {"VASP_eV": 0.04, "dft_eV": 0.05}, "search_by_charge": {"+1": "It found no state more than 0.05 eV lower.", "0": "It found no state more than 0.05 eV lower.", "−1": "It found no state more than 0.05 eV lower."}}}, "HSE06": {"method": {"name": "HSE06 supercell at one k-point, with the atoms relaxed from where r²SCAN+rVV10 left them after a search in PBEsol, and corrected for its size, with r²SCAN+rVV10's changes of energy in a larger supercell of 117 atoms at four k-points", "program": "Our DFT code, after the semilocal runs in VASP 6.6.1, with our own scripts for the search, the relaxations and the size correction", "known_error": "As it's run here, 19 levels of single donors were 0.10 eV from measured ones on average, or 32% of their mean depth. It gave no value for 1 more, which may be the harder ones. For impurities of all sorts it missed our pass mark in Ge, since it lacked over a fifth of the levels and it often mistook the change from one guest to another: 30 levels were 24% of the gap off on average, and mostly too high. The tests of the method as it's run here weren't blind: the calculation, and our rules for which values count, were refined after results on those cases had been seen, though nothing was fitted to them. With an earlier build of VASP, no larger supercell and the atoms held, a blind test missed our pass mark on 20 donors, whose depths were 0.13 eV from measured ones on average (59% of the mean depth)."}, "values": {"host_band_gap_eV": 0.61, "stable_charges": [1, 0, -1], "transition_levels": [{"charges": "+1/0", "above_valence_band_eV": 0.5, "below_conduction_band_eV": 0.12}, {"charges": "0/-1", "above_valence_band_eV": 0.58, "below_conduction_band_eV": 0.03}]}}, "DD-RSH-CAM": {"method": {"name": "DD-RSH-CAM supercell at one k-point, with the atoms relaxed from where r²SCAN+rVV10 left them after a search in PBEsol, and corrected for its size, with r²SCAN+rVV10's changes of energy in a larger supercell of 117 atoms at four k-points", "program": "Our DFT code, after the semilocal runs in VASP 6.6.1, with our own scripts for the search, the relaxations and the size correction", "known_error": "As it's run here, 20 levels of single donors were 0.15 eV from measured ones on average, or 50% of their mean depth, and mostly too deep. For impurities of all sorts it missed our pass mark in Ge, since it lacked over a fifth of the levels and it often mistook the change from one guest to another: 30 levels were 23% of the gap off on average, and mostly too high. The tests of the method as it's run here weren't blind: the calculation, and our rules for which values count, were refined after results on those cases had been seen, though nothing was fitted to them. With an earlier build of VASP, no larger supercell and the atoms held, a blind test missed our pass mark on 17 donors, whose depths were 0.19 eV from measured ones on average (79% of the mean depth)."}, "values": {"host_band_gap_eV": 0.41, "stable_charges": [1, 0, -1], "transition_levels": [{"charges": "+1/0", "above_valence_band_eV": 0.39, "below_conduction_band_eV": 0.03}, {"charges": "0/-1", "above_valence_band_eV": 0.41, "below_conduction_band_eV": 0.0}]}}}, "agreement": "The functionals r²SCAN+rVV10, HSE06 and DD-RSH-CAM agree that this defect can turn positive (a donor level) or negative (an acceptor level), and that it is stable at a charge of +1, 0 and −1. A level counts here however deep it is, and needn't dope the crystal. Of the levels that can be compared, (+1/0) differs most: r²SCAN+rVV10, HSE06 and DD-RSH-CAM put it 80%, 82% and 95% of the way up their gaps, and differ by 15% of the gap. These results aren't independent: the hybrids start from r²SCAN+rVV10's structures and spins, or from each other's, and try no other charge, and r²SCAN+rVV10 takes HSE06's band edges.", "formation_energy_from_the_elements_in_mid_gap": {"about": "The guest comes from its element at 0 K, and any atom that it replaces returns to its own, so no compound limits their chemical potentials. The Fermi level is in the middle of HSE06's gap, and each method has its own lowest charge there. The elements have r²SCAN's structures and magnetic orders in each method, but for weak moments and moves worth under 0.05 eV, and any change that r²SCAN found in a larger supercell is added in each. Unless it's noted otherwise, the r²SCAN and rev-vdW-DF2 values are VASP's, shifted by our DFT code's difference from it on single points in r²SCAN. The HSE06 value comes from the same code and supercells as its levels, with no dispersion forces. The rev-vdW-DF2 value comes from single points in VASP on r²SCAN's structures and spins, at each charge within 0.5 eV of the lowest in r²SCAN. HSE06's and rev-vdW-DF2's formation energies haven't been checked against measurements.", "r²SCAN+rVV10": {"program": "VASP, shifted towards our DFT code", "charge": 1, "energy_eV": 0.05}, "HSE06": {"program": "our DFT code", "charge": 1, "energy_eV": 0.16, "by_charge_with_fermi_level_at_valence_band_top_eV": {"+1": -0.15, "0": 0.35, "−1": 0.93}}, "rev-vdW-DF2": {"program": "VASP, shifted towards our DFT code", "charge": 1, "energy_eV": -0.01}, "agreement": {"on_the_sign": "too near zero to tell", "spread_eV": 0.17}}, "explaining_quantities": {"about": "These are for the first supercell, and the charges that came out stable, except those whose energy is only an estimate. Each functional relaxes from the last one's structure, and stops once it's predicted to gain under 8 meV more (16 in r²SCAN, after its first step), so distances may be a few hundredths of an Å off its own minimum, or still the last one's. One k-point can split bonds that should be equal, by as much as 6% for a soft centre in a narrow gap, and so a splitting of that size doesn't show a real distortion. A guest's move off its site may be false too. Orbitals are Kohn–Sham ones at the supercell's one k-point, which misses the band edges, and count from that functional's own valence-band top with no correction for the cell's charge, so they aren't transition levels. The nearest atoms needn't all be bonded.", "host_band_edges_on_r²SCAN+rVV10's_structure_with_the_mean_potentials_aligned": {"r²SCAN+rVV10": {"valence_band_top_eV": 0.0, "conduction_band_bottom_eV": 0.29}, "HSE06": {"valence_band_top_eV": -0.22, "conduction_band_bottom_eV": 0.39}}, "host_static_permittivity_in_r²SCAN_principal_values": [36.9, 36.9, 52.2], "r²SCAN+rVV10": {"moments_and_shares": "within VASP's atomic spheres", "nearest_atoms_of_the_replaced_atom_Å": {"Te": [2.82, 2.87, 3.46, 3.48, 3.5, 3.5]}, "by_charge": {"+1": {"nearest_atoms_Å": {"Te": [2.92, 3.06, 3.66, 3.67, 3.88, 3.89]}, "guest_off_its_site_Å": 0.5, "largest_move_of_a_host_atom_Å": 0.47, "the_cell's_moment_μB": 0, "highest_filled_orbital": {"eV": -0.33, "percent_on_the_guest": 0}, "lowest_empty_orbital": {"eV": 0.48, "percent_on_the_guest": 6}}, "0": {"nearest_atoms_Å": {"Te": [2.77, 3.36, 3.55, 3.61, 3.61, 3.89]}, "guest_off_its_site_Å": 0.44, "largest_move_of_a_host_atom_Å": 0.39, "the_cell's_moment_μB": 1, "moment_on_the_guest_μB": 0.05, "highest_filled_orbital": {"eV": 0.08, "percent_on_the_guest": 8}, "lowest_empty_orbital": {"eV": 0.43, "percent_on_the_guest": 6}}, "-1": {"nearest_atoms_Å": {"Te": [2.73, 3.47, 3.5, 3.52, 3.65, 3.93]}, "guest_off_its_site_Å": 0.55, "largest_move_of_a_host_atom_Å": 0.39, "the_cell's_moment_μB": 0, "highest_filled_orbital": {"eV": 0.13, "percent_on_the_guest": 7}, "lowest_empty_orbital": {"eV": 0.61, "percent_on_the_guest": 1}}}}, "HSE06": {"moments_and_shares": "Hirshfeld's and Voronoi's, in our DFT code", "nearest_atoms_of_the_replaced_atom_Å": {"Te": [2.79, 2.83]}, "by_charge": {"+1": {"nearest_atoms_Å": {"Te": [2.89, 3.03]}, "guest_off_its_site_Å": 0.55, "largest_move_of_a_host_atom_Å": 0.51, "the_cell's_moment_μB": 0, "highest_filled_orbital": {"eV": -0.36, "percent_on_the_guest": 0}, "lowest_empty_orbital": {"eV": 0.9, "percent_on_the_guest": 6}}, "0": {"nearest_atoms_Å": {"Te": [2.69, 3.36]}, "guest_off_its_site_Å": 0.51, "largest_move_of_a_host_atom_Å": 0.42, "the_cell's_moment_μB": 1, "moment_on_the_guest_μB": 0.07, "highest_filled_orbital": {"eV": 0.06, "percent_on_the_guest": 7}, "lowest_empty_orbital": {"eV": 0.83, "percent_on_the_guest": 6}}, "-1": {"nearest_atoms_Å": {"Te": [2.63, 3.52]}, "guest_off_its_site_Å": 0.68, "largest_move_of_a_host_atom_Å": 0.44, "the_cell's_moment_μB": 0, "highest_filled_orbital": {"eV": 0.22, "percent_on_the_guest": 6}, "lowest_empty_orbital": {"eV": 1.12, "percent_on_the_guest": 1}}}}, "DD-RSH-CAM": {"moments_and_shares": "Hirshfeld's and Voronoi's, in our DFT code", "nearest_atoms_of_the_replaced_atom_Å": {"Te": [2.81, 2.86, 3.47, 3.49, 3.51, 3.51]}, "by_charge": {"+1": {"nearest_atoms_Å": {"Te": [2.9, 3.05, 3.69, 3.69, 3.96, 3.97]}, "guest_off_its_site_Å": 0.53, "largest_move_of_a_host_atom_Å": 0.49, "the_cell's_moment_μB": 0, "highest_filled_orbital": {"eV": -0.35, "percent_on_the_guest": 0}, "lowest_empty_orbital": {"eV": 0.66, "percent_on_the_guest": 6}}, "0": {"nearest_atoms_Å": {"Te": [2.73, 3.36, 3.58, 3.65, 3.66, 3.99]}, "guest_off_its_site_Å": 0.49, "largest_move_of_a_host_atom_Å": 0.4, "the_cell's_moment_μB": 1, "moment_on_the_guest_μB": 0.07, "highest_filled_orbital": {"eV": 0.08, "percent_on_the_guest": 6}, "lowest_empty_orbital": {"eV": 0.56, "percent_on_the_guest": 6}}, "-1": {"nearest_atoms_Å": {"Te": [2.68, 3.51, 3.52, 3.53, 3.67, 4.04]}, "guest_off_its_site_Å": 0.62, "largest_move_of_a_host_atom_Å": 0.41, "the_cell's_moment_μB": 0, "highest_filled_orbital": {"eV": 0.16, "percent_on_the_guest": 6}, "lowest_empty_orbital": {"eV": 0.82, "percent_on_the_guest": 1}}}}}, "structure": {"host": {"relaxed_in": "r²SCAN+rVV10", "relaxed_by": "our DFT code", "cell": {"a": 4.472, "c": 5.946}, "sites": [["Te", "3a", 0.2642, 0, "1/3"]], "starting_structure": "a measured one from the Crystallography Open Database"}, "defect_in_r²SCAN+rVV10": {"supercell_vectors_Å": [[-13.417, 0.0, 0.0], [-6.708, -11.619, 0.0], [-6.708, 3.873, 11.891]], "the_16_nearest_atoms_from_the_guest_by_charge_Å": {"+1": [["Te", -1.56, 1.21, 2.15], ["Te", -1.61, -1.28, -2.26], ["Te", 1.01, -2.92, 1.97], ["Te", 1.0, 2.89, -2.03], ["Te", 3.19, -1.04, -1.95], ["Te", 3.24, 1.01, 1.91], ["Te", -4.01, 0.0, -0.02], ["Te", -1.71, 3.86, -0.06], ["Te", -1.73, -3.87, 0.0], ["Te", -1.38, -1.0, 3.93], ["Te", -1.32, 0.94, -4.01], ["Te", 2.75, -3.94, 0.0], ["Te", 2.77, 3.93, -0.03], ["Te", -3.52, -2.82, 1.94], ["Te", -3.52, 2.77, -2.02], ["Te", 0.96, 2.84, 3.91]], "0": [["Te", -1.72, 1.02, 1.92], ["Te", -1.7, -1.46, -2.5], ["Te", 0.72, 2.61, -2.29], ["Te", 3.1, 0.82, 1.67], ["Te", 0.74, -3.1, 1.71], ["Te", 2.95, -1.25, -2.21], ["Te", -4.14, -0.2, -0.29], ["Te", -1.95, 3.67, -0.31], ["Te", -1.58, -1.18, 3.69], ["Te", 2.51, 3.7, -0.3], ["Te", -2.01, -4.07, -0.31], ["Te", 0.74, 2.61, 3.67], ["Te", -1.53, 0.72, -4.26], ["Te", 2.51, -4.11, -0.24], ["Te", 4.84, -0.21, -0.26], ["Te", 3.01, -1.25, 3.67]], "-1": [["Te", -1.86, 0.86, 1.8], ["Te", 0.52, 2.41, -2.44], ["Te", -1.76, -1.65, -2.54], ["Te", 3.07, 0.71, 1.57], ["Te", 0.59, -3.23, 1.59], ["Te", 2.81, -1.41, -2.36], ["Te", -2.1, 3.53, -0.44], ["Te", -1.75, -1.33, 3.59], ["Te", -4.2, -0.37, -0.43], ["Te", 2.36, 3.56, -0.44], ["Te", 0.6, 2.45, 3.55], ["Te", -1.66, 0.54, -4.33], ["Te", -2.16, -4.19, -0.47], ["Te", 2.87, -1.38, 3.55], ["Te", 4.75, -0.35, -0.39], ["Te", 0.59, 4.54, 1.52]]}}}, "notes": {"on all the methods": ["Charges from +1 to −1 were calculated, in a supercell of 54 atoms whose images lie 13.4 Å apart. There, at one mean-value k-point, away from Γ, VASP relaxed 35 defect structures with PBEsol, and then, with r²SCAN+rVV10, the best at each charge that the defect held. A relaxation stops, often at its first step in the second functional, once it is predicted to gain under 4 meV more in the first or 8 meV in the second (16 after its first step), and that gain is counted. One that runs out of steps may have up to 50 meV left. The size correction (after Kumagai and Oba) uses a static permittivity of 37 to 52 by axis. Across a direct gap of only 0.37 eV that permittivity may be too large, and so the correction too small. It may also be unconverged. Of the structures in PBEsol, 20 began from random distortions, at charges of +1, 0 and −1. Where PBEsol left other forms near the best there, the lowest few were relaxed in r²SCAN+rVV10 too. Last, two in PBEsol began from the best structure of a nearby charge. That stage found no clearly lower state that is counted.", "Only the nearest neighbours are listed, so longer bonds may be left out.", "Every value leaves out spin–orbit coupling, which in r²SCAN+rVV10 narrows the host's gap by 0.18 eV (56%).", "The host was relaxed with its symmetry kept. On a coarser k-mesh that both codes took, VASP's gap with the supercell's PAW files differs from our DFT code's in HSE06 by −0.056 eV (−9.1%), and in DD-RSH-CAM by −0.037 eV (−9.0%). The conduction-band bottom is set by our DFT code's gap, so depths below it from VASP's cells would change by as much against VASP's own.", "DD-RSH-CAM's share of exact exchange comes from the electronic permittivity in r²SCAN, and wasn't made self-consistent. Fitted to the screening in the random-phase approximation on r²SCAN's bands, its inverse range is 1.17 Å⁻¹.", "Spin–orbit coupling closes the host's gap in r²SCAN, or nearly does, and may invert its bands, so that gap's change may understate how far the edges move.", "The search can still miss a lower structure. In 91 settled defects of a random sample, twelve further random starting structures at each charge that they held lowered the least energy at some Fermi level by over 0.1 eV in 11, in r²SCAN's first supercell. The median of those falls was 0.4 eV (17% of the gap), and the largest 1.9 eV. Counting unstable charges too, 27 of 424 states fell by over 0.1 eV. This record's values include no such further random structures.", "To scale any error here, 0.1 eV is 16% of this crystal's gap in HSE06. The tests and other runs of ours that the methods' notes cite mostly used earlier builds of the programs."], "on r²SCAN+rVV10": ["Aligned by the mean electrostatic potential, HSE06's valence-band top lies 0.22 eV below r²SCAN+rVV10's, and its conduction-band bottom 0.10 eV above r²SCAN+rVV10's, whose gap is 0.29 eV with the supercell's settings. Unless it is said below, a deep level stays put while those edges move, so its depth changes by that edge's shift.", "With r²SCAN+rVV10, VASP also relaxed the states that are stable or nearly so in a larger supercell, of 117 atoms whose images lie 17.2 Å apart, and corrected them likewise. That changed their energies by −0.08 eV at +1, −0.05 eV at 0 and −0.03 eV at −1. In that cell they and the perfect crystal were last relaxed with four k-points in place of one, which by itself changed their energies by up to 0.01 eV. The results include those changes, while the structures are the first cell's. Any other charge takes the change of the nearest one that was repeated. Counting from the valence-band top, the first cell alone gave (+1/0) at 0.46 eV; (0/−1) at 0.53 eV.", "At a charge of +1, it has 2 Te at 2.92 to 3.06 Å, where Te had 2 Te at 2.85 Å, and lies 0.5 Å off the site. At a charge of 0, with one unpaired electron and 40% of the atoms' spin on one Te, it has 2 Te at 2.77 to 3.36 Å, where Te had 2 Te at 2.85 Å, and lies 0.4 Å off the site. At a charge of −1, it has 1 Te at 2.73 Å, where Te had 2 Te at 2.85 Å (of which 1 Te is now 3.50 Å away), and lies 0.6 Å off the site.", "Br₂ is taken as no richer than at 1000 K and 1 bar, and all else is at 0 K.", "The level (0/−1) lies inside r²SCAN's own conduction band, and would leave the gap if it moved with that edge to HSE06's. The level (0/−1) lies so near the conduction-band bottom that the charge −1 may not be stable. The charge 0 is stable by only 0.03 eV, which is within this method's error, so it may not be stable at all.", "The chemical potentials rest on energies at 0 K in r²SCAN+rVV10, by our DFT code, of the elements, the host and any competing phases, each relaxed within its symmetry and searched for lower magnetic states in small cells. Those phases were picked from lists of known and predicted crystals by earlier calculations and learned potentials' estimates, so one may have been missed. Unmeasured cells that seem to be only the host with a little of the guest weren't counted."], "on HSE06": ["Our DFT code then relaxed the perfect cell and three of the defect's structures in HSE06, on the same lattice but without dispersion forces. The perfect cell's atoms moved by up to 0.03 Å, which gained 0.22 eV, and the defect's structures were given the same moves beforehand. The valence-band top and the gap of 0.61 eV are HSE06's by our DFT code for the crystal's own cell, whose atoms were relaxed likewise, but on a k-mesh and with its symmetry kept. That hardly changed the gap.", "At each structure's end our DFT code searched for a lower electronic state, with the net spin free. The atoms were held in that search, so it can miss a state that is lower only once they have moved. For the states that count it found none more than 0.03 eV lower.", "With r²SCAN+rVV10, VASP also relaxed the states that are stable or nearly so in a larger supercell, of 117 atoms whose images lie 17.2 Å apart, and corrected them likewise. That changed their energies by −0.08 eV at +1, −0.05 eV at 0 and −0.03 eV at −1. In that cell they and the perfect crystal were last relaxed with four k-points in place of one, which by itself changed their energies by up to 0.01 eV. HSE06 wasn't run in that cell, and its energies at those charges are given the same changes. Any other charge takes the change of the nearest one that was repeated.", "As the Fermi level rises through the gap, the defect's charge goes from +1 to 0, then −1. (+1/0) lies 0.50 eV above the valence-band top and 0.12 eV below the conduction-band bottom. (0/−1) lies 0.58 eV above the valence-band top and 0.03 eV below the conduction-band bottom.", "Counting from the valence-band top, the study from r²SCAN+rVV10's energies, in the same gap, has (+1/0) at 0.49 eV; (0/−1) at 0.55 eV.", "At a charge of +1, it has 2 Te at 2.89 to 3.03 Å, where Te had 2 Te at 2.81 Å, and lies 0.6 Å off the site. At a charge of 0, with one unpaired electron and 46% of the atoms' spin on one Te, it has 1 Te at 2.69 Å, where Te had 2 Te at 2.81 Å (of which 1 Te is now 3.36 Å away), and lies 0.5 Å off the site. At a charge of −1, it has 1 Te at 2.63 Å, where Te had 2 Te at 2.81 Å (of which 1 Te is now 3.54 Å away), and lies 0.7 Å off the site.", "The defect's own relaxation in HSE06 gained 0.04 eV at +1, 0.04 eV at 0 and 0.09 eV at −1.", "The charge 0 is stable by only 0.04 eV, which is within this method's error, so it may not be stable at all. The level (0/−1) lies so near the conduction-band bottom that the charge −1 may not be stable."], "on DD-RSH-CAM": ["Our DFT code then relaxed the perfect cell and three of the defect's structures in DD-RSH-CAM, on the same lattice but without dispersion forces. The perfect cell's atoms moved by up to 0.01 Å, which gained 0.02 eV, and the defect's structures were given the same moves beforehand. The valence-band top and the gap of 0.41 eV are DD-RSH-CAM's by our DFT code for the crystal's own cell, whose atoms were relaxed likewise, but on a k-mesh and with its symmetry kept. That hardly changed the gap. DD-RSH-CAM's share of exact exchange falls from 100% at short range to 3% at long range, which is the inverse of the crystal's electronic permittivity, and is half way between at 0.4 Å.", "At each structure's end our DFT code searched for a lower electronic state, with the net spin free. The atoms were held in that search, so it can miss a state that is lower only once they have moved. For the states that count it found none more than 0.03 eV lower.", "With r²SCAN+rVV10, VASP also relaxed the states that are stable or nearly so in a larger supercell, of 117 atoms whose images lie 17.2 Å apart, and corrected them likewise. That changed their energies by −0.08 eV at +1, −0.05 eV at 0 and −0.03 eV at −1. In that cell they and the perfect crystal were last relaxed with four k-points in place of one, which by itself changed their energies by up to 0.01 eV. DD-RSH-CAM wasn't run in that cell, and its energies at those charges are given the same changes. Any other charge takes the change of the nearest one that was repeated.", "As the Fermi level rises through the gap, the defect's charge goes from +1 to 0, then −1. (+1/0) lies 0.39 eV above the valence-band top and 0.03 eV below the conduction-band bottom. (0/−1) lies 0.41 eV above the valence-band top and 0.00 eV below the conduction-band bottom.", "Counting from the valence-band top, the study from r²SCAN+rVV10's energies, in HSE06's gap of 0.6 eV, has (+1/0) at 0.49 eV; (0/−1) at 0.55 eV. That puts (+1/0) 0.12 eV and (0/−1) 0.06 eV below HSE06's conduction-band bottom.", "At a charge of +1, it has 2 Te at 2.90 to 3.05 Å, where Te had 2 Te at 2.84 Å, and lies 0.5 Å off the site. At a charge of 0, with one unpaired electron and 40% of the atoms' spin on one Te, it has 1 Te at 2.73 Å, where Te had 2 Te at 2.84 Å (of which 1 Te is now 3.36 Å away), and lies 0.5 Å off the site. At a charge of −1, it has 1 Te at 2.68 Å, where Te had 2 Te at 2.84 Å (of which 1 Te is now 3.53 Å away), and lies 0.6 Å off the site.", "The defect's own relaxation in DD-RSH-CAM gained 0.02 eV at +1, 0.02 eV at 0 and 0.04 eV at −1.", "The charge 0 is stable by only 0.01 eV, which is within this method's error, so it may not be stable at all. The level (0/−1) lies so near the conduction-band bottom that the charge −1 may not be stable."]}, "run_times": ["HSE06 single point, with a search for lower states, in our DFT code (54 atoms): 252 s on 8 vCPUs (AMD EPYC).", "HSE06 relaxation, with a search for lower states, in our DFT code, 4 runs (54 atoms): 160 to 1,011 s each on 8 vCPUs (AMD EPYC, Intel Xeon).", "HSE06 band edges of the host in our DFT code (3 atoms): 9 s on 16 vCPUs (AMD EPYC).", "HSE06 relaxation of the host's own cell in our DFT code (3 atoms): 12 s on 8 vCPUs (AMD EPYC).", "HSE06 band edges of the host in our DFT code (3 atoms): 63 s on 8 vCPUs (Intel Xeon).", "DD-RSH-CAM single point, with a search for lower states, in our DFT code (54 atoms): 243 s on 8 vCPUs (AMD EPYC).", "DD-RSH-CAM relaxation, with a search for lower states, in our DFT code, 4 runs (54 atoms): 185 to 1,513 s each on 8 vCPUs (AMD EPYC, Intel Xeon).", "DD-RSH-CAM band edges of the host in our DFT code (3 atoms): 8 s on 16 vCPUs (AMD EPYC).", "DD-RSH-CAM relaxation of the host's own cell in our DFT code (3 atoms): 31 s on 8 vCPUs (Intel Xeon).", "DD-RSH-CAM band edges of the host in our DFT code (3 atoms): 37 s on 8 vCPUs (AMD EPYC).", "HSE06 single point of a reference in our DFT code, 2 runs (3 to 4 atoms): 9 to 22 s each on 8 vCPUs (AMD EPYC).", "r²SCAN+rVV10 single point, with a search for lower states, in our DFT code, 4 runs (54 atoms): 67 to 91 s each on 8 vCPUs (AMD EPYC).", "r²SCAN+rVV10 single point of a reference in our DFT code, 2 runs (3 to 4 atoms): 3 to 11 s each on 8 vCPUs (AMD EPYC, Intel Xeon)."]}